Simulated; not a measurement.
{"formula": "Mg2PtCu", "space_group": "I-4m2", "property": "relaxed structure and formation energy", "method": {"name": "r²SCAN", "program": "our DFT code", "known_error": "On alloys and other crystals with few anions or none in our tests, it missed measured formation enthalpies by 0.05 eV per atom and volumes by 1.5% on average. Its competing phases and elements may have used any of our builds. Put on one zero, their energies agreed within 0.13 meV per atom in nine of ten, but about one magnetic run in fifty ended in another state."}, "notes": ["A learned potential took the relaxation's first steps, and DFT finished it. No distortion of lower symmetry was looked for, except any that an order of spins or orbitals brings, so the crystal may be unstable against one.", "The values with spin–orbit coupling rest on a further run, with no atom moved. All the others leave it out. In our tests on six compounds, our DFT code and VASP differed by 0.01 eV per atom on average in the coupling's effect on the formation energy.", "The hull is built from a list of measured and predicted phases of these elements, in the same method. Most of those were relaxed by a learned potential and then loosely by DFT, which in a few left the potential's cell as it was.", "In our tests the cohesive energies of 22 transition metals missed by 0.4 eV per atom on average, and a compound carries its elements' errors in proportion.", "The states at the Fermi level are averaged over about 0.1 eV.", "A label such as Mg1 counts that element's sites, in the structure's order.", "The formation energy is relative to hcp Mg, fcc Pt and fcc Cu."], "values": {"formation_energy_eV_per_atom": -0.477, "energy_above_hull_meV_per_atom": 82, "cohesive_energy_eV_per_atom": 3.73, "band_gap_eV": 0.0, "states_at_fermi_level_per_eV_per_atom": 0.33, "unenhanced_sommerfeld_coefficient_mJ_per_K2_per_mol_of_atoms": 0.79, "density_g_per_cm3": 8.34, "volume_Å3_per_atom": 15.29, "magnetic_order": "none", "formation_energy_with_spin_orbit_eV_per_atom": -0.457, "band_gap_with_spin_orbit_eV": 0.0, "states_at_fermi_level_with_spin_orbit_per_eV_per_atom": 0.34, "dimensions_of_bonding": 3, "is_polar": false, "nearest_neighbours_Å": {"Mg–Cu": 2.72, "Mg–Pt": 2.72}, "neighbours": {"Mg1": "4 Pt at 2.72 Å, 4 Mg at 2.82 Å and 4 Cu at 2.82 Å [cuboctahedron]", "Mg2": "4 Cu at 2.72 Å, 4 Mg at 2.82 Å and 4 Pt at 2.82 Å [cuboctahedron]", "Pt": "8 Mg (4 at 2.72 and 4 at 2.82 Å) and 4 Cu at 2.82 Å [cuboctahedron]", "Cu": "8 Mg (4 at 2.72 and 4 at 2.82 Å) and 4 Pt at 2.82 Å [cuboctahedron]"}, "shortest_distances_of_other_pairs_Å": {"Pt–Pt": 3.85, "Cu–Cu": 3.85}, "lowest_mixture_of_other_formulas": [{"formula": "Mg2Pt", "space_group": "I4/mcm", "share_of_atoms": 0.5, "formation_energy_eV_per_atom": -0.739, "structure_is_from": "the Materials Project"}, {"formula": "Mg2PtCu3", "space_group": "R-3m", "share_of_atoms": 0.5, "formation_energy_eV_per_atom": -0.379, "structure_is_by_analogy": true}], "energy_above_that_mixture_meV_per_atom": 82}, "structure": {"cell": {"a": 3.848, "c": 8.261}, "sites": [["Mg", "2a", 0, 0, 0], ["Mg", "2c", 0, 0.5, 0.25], ["Pt", "2b", 0, 0, 0.5], ["Cu", "2d", 0, 0.5, 0.75]], "relaxed_in": "r²SCAN", "before_relaxation": {"source": "a calculated one from the Alexandria database", "space_group": "I-4m2", "cell": {"a": 3.878, "c": 8.366}, "sites": [["Mg", "2a", 0, 0, 0], ["Mg", "2c", 0, 0.5, 0.25], ["Pt", "2b", 0, 0, 0.5], ["Cu", "2d", 0, 0.5, 0.75]]}}, "notes_on_the_results": {"notes": ["Another structure of this formula, one built by analogy with a form of Mg₂PtAg, in space group Fm-3m, lies 53 meV per atom below the crystal. That structure has a formation energy of −0.530 eV per atom and 15.3 Å³ per atom, and is listed with 4 atoms in its primitive cell. On its own mesh of k-points, that structure's gap is zero in r²SCAN.", "No lower state came from starting with parallel spins."]}, "run_times": {"relaxation_and_ground_state": ["The learned potential PET-MAD, first guess at the structure, which DFT may not use (4 atoms): 8 s on 4 vCPUs (AMD EPYC).", "Our DFT code, r²SCAN single point, 4 runs (4 atoms): from 7 s (600 k-points, light settings) to 17 s (600 k-points, spin-polarised, light settings) on 4 vCPUs (Intel Xeon), summing to 48 s.", "Our DFT code, r²SCAN relaxation (4 atoms, 600 k-points, 5 steps): 14 s on 4 vCPUs (Intel Xeon).", "Our DFT code, r²SCAN relaxation (4 atoms, 3,456 k-points, 5 steps): 17 s on 16 vCPUs (Intel Xeon).", "Our DFT code, r²SCAN single point with band energies (4 atoms, 800 k-points, bands at 301 k-points): 26 s on 4 vCPUs (Intel Xeon).", "Our DFT code, r²SCAN single point with density of states (4 atoms, 3,087 k-points): 35 s on 4 vCPUs (Intel Xeon).", "Our DFT code, r²SCAN+SOC single point with density of states (4 atoms, 3,087 k-points): 37 s on 16 vCPUs (Intel Xeon).", "Together these used 23 vCPU-minutes."]}}